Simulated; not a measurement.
{"formula": "MgZnS2", "space_group": "Pmc2_1", "property": "electronic permittivity and Born charges", "method": {"name": "HSE06 perturbation theory, with the ions held, on the structure from r²SCAN", "program": "dft", "known_error": "In our tests of HSE06 on 19 crystals without moments, the electronic permittivity was typically 2% from the measured one, and at worst 35% too low."}, "notes": ["Those differ slightly, which adds to the error of any difference between the runs, and can by itself fail a check.", "The structure's stability wasn't tested in HSE06.", "The remaining notes are on the crystal's structure and ground state.", "The gap in r²SCAN is typically 20 to 30% too narrow, by our tests."], "caution": "Some of these results are doubtful; see the notes after them.", "structure": {"cell": {"a": 3.906, "b": 6.795, "c": 6.368}, "sites": [["Mg", "2a", 0, 0.1708, 0], ["Zn", "2b", 0.5, 0.336, 0.5], ["S", "2a", 0, 0.1737, 0.3853], ["S", "2b", 0.5, 0.3434, 0.8679]], "relaxed_in": "r²SCAN", "starting_structure": "a calculated one from the Alexandria database"}, "values": {"electronic_permittivity": null, "refractive_index": null, "principal_refractive_indices": null, "birefringence": null, "reflectance_below_the_gap": null, "electronic_polarisability_Å3_per_formula_unit": null, "electronic_permittivity_tensor": null, "born_charges_e": null}, "ground_state": {"method": "r²SCAN", "program": "dft", "energy_above_hull_meV_per_atom": 26, "magnetic_order": "none"}, "notes_on_the_results": {"notes": ["The field's first k-mesh was too coarse, so HSE06's response is from a finer one.", "The numbers that follow are only as calculated, and are too unsure to count as results. The response to a field didn't converge with the k-points of our usual mesh, nor with those of a finer one.", "Electronic permittivity ε∞, with the ions held: 4.36 along a, 4.28 along b and 4.40 along c, with a mean of 4.35. Well below the gap and above the vibrations, the mean gives a refractive index of 2.085, and the birefringence is 0.027.", "Born charges in e, as means over directions: Mg +1.96, Zn +1.96 (principal values +1.78, +2.02 and +2.09), S1 −2.00, S2 −1.92 (principal values −2.13, −1.90 and −1.72)."]}, "run_times": {"this_property": ["HSE06 single point (8 atoms, 16 k-points): 11 s on 16 vCPUs (AMD EPYC).", "HSE06 DFPT permittivity and Born charges with their ground state, 2 runs (8 atoms): 3.4 min (16 k-points) and 8.9 min (54 k-points) on 16 vCPUs (AMD EPYC).", "r²SCAN DFPT permittivity and Born charges with their ground state (8 atoms, 54 k-points): 88 s on 4 vCPUs (AMD EPYC).", "r²SCAN DFPT permittivity and Born charges with their ground state (8 atoms, 54 k-points, further k-points of its own for the field's response): 43 s on 4 vCPUs (AMD EPYC).", "Together these used 3.5 vCPU-hours."]}}